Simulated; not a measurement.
{"formula": "Na2TmSbSe4", "space_group": "P2/m", "property": "refractive index and optical absorption", "method": {"name": "r²SCAN+rVV10 by independent particles, moved to HSE06's gap, without excitons, local fields, phonons or spin–orbit coupling", "program": "our DFT code", "known_error": "We have no test with 4f electrons held in the core, and in our tests on 54 other crystals with direct gaps over 1.2 eV, it missed the refractive index measured below the gap by 3% on average."}, "notes": ["If p, d or f levels of Sb form a band edge, spin–orbit coupling mixes them, which can shrink the spread between polarisations. The 4f electrons of Tm are held in the core, so every transition from or to them is missing, and the real crystal can absorb light below these onsets.", "The onsets share the error of HSE06's gap. In our tests on six semiconductors with 4f electrons in the core, HSE06's gap was narrower than the measured one, mostly an edge of absorption, by 0.35 eV on average and by up to 0.6.", "Coordinates of k are in the reciprocal axes of the conventional cell.", "The remaining notes are on the crystal's structure and ground state.", "Tm is calculated as trivalent, with its 4f electrons held in the core, so their moment and levels are left out. Its PAW file is pslibrary's, regenerated with an added f projector that was set by agreement with VASP.", "Tm's empty 4f level may really lie below the conduction band, and narrow the gap.", "The gap in r²SCAN+rVV10 is typically 20 to 30% too narrow, by our tests.", "The ground state's values with spin–orbit coupling are our DFT code's without it, plus the changes that VASP finds in r²SCAN, since our DFT code can't add it with our PAW files that hold 4f electrons in the core."], "caution": "Some of these results are doubtful; see the notes after them.", "structure": {"cell": {"a": 7.116, "b": 4.072, "c": 7.259, "beta": 108.83}, "sites": [["Na", "1a", 0, 0, 0], ["Na", "1e", 0.5, 0.5, 0], ["Tm", "1f", 0, 0.5, 0.5], ["Sb", "1g", 0.5, 0, 0.5], ["Se", "2m", 0.2397, 0, 0.7298], ["Se", "2n", 0.2503, 0.5, 0.2665]], "relaxed_in": "r²SCAN+rVV10", "starting_structure": "a calculated one from the Alexandria database"}, "values": {"refractive_index_at_long_wavelengths": 2.86, "electronic_permittivity": 8.18, "refractive_index_at_589_nm": 3.34, "refractive_index_at_589_nm_by_polarisation": {"nearly perpendicular to the ab plane": 2.97, "along b": 3.47, "at 7° from a": 3.53}, "birefringence_at_long_wavelengths": 0.301, "birefringence_at_589_nm": 0.558, "abbe_number": null, "onset_of_direct_absorption_at_1_per_μm_eV": 2.05, "onset_above_band_gap_eV": 0.3, "onset_of_direct_absorption_at_10_per_μm_eV": 2.63, "direct_absorption_at_589_nm_per_μm": 1.2, "efficiency_of_an_ideal_solar_cell_0.5_μm_thick_by_direct_absorption_percent": 17.8}, "ground_state": {"method": "r²SCAN+rVV10", "program": "our DFT code", "energy_above_hull_meV_per_atom": 13, "magnetic_order_without_4f_moments": "none"}, "notes_on_the_results": {"notes": ["Every transition is moved up by 0.28 eV, which makes the least direct gap 1.92 eV, as in HSE06. The band gap in HSE06 is 1.75 eV, and without phonons nothing is absorbed between the two.", "The transition across r²SCAN+rVV10's least direct gap, at the zone-boundary point k = (0.5, 0, 0), is allowed: its Kane energy 2|p|²/m is 1.68 eV, as a mean over polarisations.", "Some polarisation reaches 1 per μm at 1.94 eV, and at 2.57 eV all of them do, a spread of 0.63 eV. The first polarisation lies nearly perpendicular to the bc plane and the last at 6° from c, 79° apart.", "Up to 9 eV, the mean ε₂, smoothed by 0.1 eV, has peaks of 13 at 3.8 eV and 5.9 at 6.8 eV.", "Light of 589 nm lies above the direct gap, so the index there is the real part of a complex one, which we haven't tested and which can change fast with the wavelength. The mean index rises by 0.6224 from 656 to 486 nm, for an Abbe number of 3.8, which doesn't count, since the crystal absorbs at or near those wavelengths.", "Sunlight (AM1.5G) offers 21.2 mA/cm² above the band gap of 1.75 eV, of which a film 500 nm thick on a mirror, with no reflection at its front, absorbs 13.5 by direct transitions. With only the radiative loss of a perfect absorber with that gap, a film's efficiency would be 17.8%.", "Spin–orbit coupling, which is left out, narrows the least direct gap by an estimated 0.07 eV, and may move the onsets by as much."]}, "run_times": {"this_property": ["Our DFT code, HSE06 single point with band energies (8 atoms, 80 k-points, bands at 4 k-points): 2.5 min on 16 vCPUs (Intel Xeon).", "Our DFT code, r²SCAN+rVV10 single point with independent-particle optics (8 atoms, 80 k-points, 96 bands, k·p interpolation between the k-points): 65 s on 4 vCPUs (Intel Xeon).", "Our DFT code, r²SCAN+rVV10 single point with independent-particle optics (8 atoms, 80 k-points, 1 k-point for the optics, 20 empty bands): 39 s on 4 vCPUs (Intel Xeon).", "Together these used 47 vCPU-minutes."]}}